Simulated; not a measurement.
{"material": "amorphous Ca₀.₈Ta₀.₂O₁.₃ on GaN", "family": "amorphous insulators on GaN and silicon carbide", "design": {"channel": "GaN", "host": "Ca", "guest": "Ta", "share": 0.2, "nitrogen": 0}, "what": "one cell of amorphous Ca₀.₈Ta₀.₂O₁.₃", "formula": "Ca40Ta10O65", "method": "Quenched from the melt with the learned potential PET-MAD, which also gave the vibrations, and relaxed with its cell in r²SCAN (our DFT code). The gap with vibrations is from one snapshot, so its difference from the gap at rest is noisy. A gap is at Γ. It passes over one filled level for every 20 anions, and up to as many empty ones that are spread over fewer than ten atoms. Our DFT code is version 0.2.0, and VASP is version 6.6.1, in our patched build r10. PET-MAD gives forces in two ways, as the gradient of its energy and by a quicker direct prediction, which needn't agree with it. This cell was quenched with the gradient, and the glasses in the method's own check against measurements with the direct forces. The optical permittivity is from r²SCAN in VASP.", "check_against_measurements": {"summary": "Barriers for holes were compared with 18 photoemission values from three groups, mostly of simple oxides on GaN. A change of insulator within one group's values was 0.63 eV off, against 1.03 eV for predicting no change, but among the metal oxides alone it was hardly better than predicting no change. Barriers for electrons failed the same check (1.6 eV off, no better than no change), and oxynitrides, the interface's own dipole and the other properties are unchecked.", "properties": {"barrier for holes": {"bar": "missed, with an error in a change of 0.63 eV, where 0.5 was allowed and predicting no change gives 1.03", "least_change_taken_as_resolved": "0.65 eV"}}, "failed": {"barrier for electrons": "an error in a change of 1.63 eV, against a bar of 0.50 and 1.60 for predicting no change"}}, "known_limit": "Against 12 measured cases on GaN and SiC, ten of this method's conduction edges were within about 0.8 eV, as often high as low. MgO's was about 3 eV too low, and that of an oxide of Al and Ti 1.5 eV too high. So a change in the barrier for electrons between insulators was no better than predicting none.", "caveats": ["By our own rule, a cell is partly crystallised if its cations' strongest Bragg peak is over half a perfect crystal's. Glassy ones have 0.15 to 0.4 of it, and some lie between.", "The hybrid's gaps of these glasses can miss those of real films by about 2 eV either way. Silica's is 9.9 eV against a measured 8.9 (Afanas'ev and Stesmans, 2000), and MgO's barriers on GaN are 2.3 eV for holes and 0.1 for electrons, against a measured 1.2 and 2.8 (Supardan and colleagues, 2019)."], "quench_ps": 13.8, "partly_crystallised": false, "density_g_cm3": 4.207, "optical_permittivity_zz": 3.341, "gap_ev": {"r2scan": 3.539, "hse06": 4.491, "dielectric_dependent_pbe0": 5.649, "dielectric_dependent_pbe0_with_vibrations": 5.532}, "cations": {"Ca": {"anions_around": 5.55, "median_bond_angstrom": 2.353}, "Ta": {"anions_around": 5.2, "median_bond_angstrom": 1.93}}, "largest_force_left_ev_angstrom": 0.044, "structure_from_learned_potential": {"lattice_angstrom": [[12.138, 0.0, 0.0], [0.0, 12.138, 0.0], [0.0, 0.0, 12.138]], "sites_fractional": [["Ca", 0.5142, 0.4238, 0.4457], ["Ca", 0.1196, 0.3597, 0.251], ["Ca", 0.8039, 0.7539, 0.2164], ["Ca", 0.128, 0.212, 0.7545], ["Ca", 0.8364, 0.0836, 0.5992], ["O", 0.2725, 0.829, 0.0993], ["O", 0.3124, 0.5812, 0.5958], ["O", 0.9653, 0.0671, 0.0218], ["Ca", 0.8106, 0.1405, 0.1224], ["Ta", 0.3705, 0.1541, 0.8882], ["O", 0.1172, 0.2639, 0.4056], ["O", 0.0857, 0.8646, 0.0067], ["Ca", 0.3116, 0.4169, 0.6774], ["O", 0.6423, 0.9946, 0.0027], ["O", 0.3053, 0.2607, 0.7978], ["O", 0.8779, 0.8474, 0.9675], ["O", 0.0785, 0.9804, 0.2189], ["O", 0.6421, 0.077, 0.201], ["O", 0.5682, 0.7813, 0.6222], ["Ca", 0.5885, 0.2247, 0.0716], ["O", 0.3049, 0.3713, 0.2759], ["Ca", 0.7862, 0.5693, 0.4713], ["Ca", 0.6254, 0.387, 0.8779], ["Ca", 0.7994, 0.2643, 0.3711], ["Ta", 0.7313, 0.883, 0.9307], ["Ta", 0.7152, 0.4514, 0.2032], ["Ca", 0.0862, 0.8297, 0.356], ["O", 0.135, 0.6321, 0.0134], ["O", 0.2149, 0.0554, 0.5023], ["Ca", 0.8594, 0.2373, 0.8097], ["O", 0.6669, 0.8647, 0.2975], ["Ca", 0.4615, 0.6598, 0.5241], ["Ca", 0.6402, 0.1116, 0.8464], ["O", 0.5506, 0.5688, 0.859], ["O", 0.3911, 0.6018, 0.3587], ["O", 0.6297, 0.2793, 0.4624], ["O", 0.7043, 0.1924, 0.6924], ["Ca", 0.2013, 0.7022, 0.6854], ["O", 0.4461, 0.0413, 0.8107], ["Ca", 0.9716, 0.9755, 0.8502], ["O", 0.8878, 0.7, 0.3756], ["Ca", 0.8737, 0.4268, 0.9827], ["O", 0.7767, 0.9809, 0.8174], ["Ca", 0.0434, 0.1011, 0.3854], ["Ca", 0.6011, 0.89, 0.4802], ["O", 0.8287, 0.6587, 0.6315], ["O", 0.8372, 0.9398, 0.1677], ["O", 0.8625, 0.592, 0.9055], ["O", 0.3067, 0.8825, 0.6249], ["Ca", 0.9407, 0.7634, 0.5422], ["Ca", 0.2163, 0.5929, 0.4354], ["O", 0.7128, 0.293, 0.2033], ["O", 0.4349, 0.8276, 0.4362], ["O", 0.1297, 0.3518, 0.6208], ["O", 0.6197, 0.525, 0.5589], ["O", 0.1986, 0.2132, 0.1545], ["Ca", 0.7023, 0.6277, 0.9881], ["Ta", 0.0275, 0.3571, 0.5065], ["O", 0.2225, 0.0828, 0.8985], ["O", 0.6809, 0.4463, 0.0441], ["O", 0.0822, 0.5899, 0.7771], ["O", 0.0923, 0.8526, 0.7744], ["O", 0.0653, 0.4727, 0.3987], ["O", 0.7025, 0.044, 0.4717], ["O", 0.3151, 0.503, 0.8606], ["Ta", 0.409, 0.613, 0.9053], ["Ta", 0.981, 0.9364, 0.1087], ["O", 0.3569, 0.7474, 0.8421], ["Ca", 0.2916, 0.221, 0.4513], ["Ca", 0.665, 0.6514, 0.7064], ["Ca", 0.8204, 0.9818, 0.3506], ["O", 0.9966, 0.7742, 0.173], ["O", 0.6763, 0.8004, 0.0775], ["O", 0.7804, 0.4033, 0.7833], ["Ta", 0.6144, 0.9269, 0.1629], ["O", 0.4577, 0.3437, 0.1204], ["O", 0.9005, 0.4389, 0.5587], ["Ca", 0.2332, 0.8936, 0.8963], ["Ca", 0.0709, 0.2234, 0.0243], ["Ca", 0.4213, 0.5083, 0.2031], ["Ca", 0.9146, 0.5269, 0.7298], ["O", 0.9285, 0.2304, 0.5093], ["O", 0.0237, 0.3158, 0.8708], ["O", 0.7486, 0.2256, 0.9583], ["Ta", 0.3481, 0.2528, 0.1811], ["O", 0.4542, 0.0454, 0.4969], ["O", 0.9906, 0.0932, 0.7156], ["O", 0.6534, 0.7793, 0.8536], ["O", 0.5931, 0.4987, 0.2784], ["O", 0.4134, 0.6224, 0.0561], ["O", 0.3838, 0.1437, 0.0523], ["O", 0.2616, 0.9086, 0.344], ["Ca", 0.2874, 0.0015, 0.18], ["Ca", 0.4679, 0.8628, 0.7429], ["Ca", 0.106, 0.9542, 0.6182], ["Ca", 0.5717, 0.132, 0.3625], ["O", 0.0168, 0.3926, 0.1022], ["O", 0.1224, 0.748, 0.5165], ["O", 0.3933, 0.1547, 0.2898], ["O", 0.4076, 0.3126, 0.5553], ["O", 0.9635, 0.9495, 0.4798], ["O", 0.8943, 0.1368, 0.2849], ["O", 0.5109, 0.2382, 0.8946], ["Ca", 0.3735, 0.7668, 0.2707], ["Ca", 0.0001, 0.7135, 0.8894], ["O", 0.8023, 0.5808, 0.1547], ["O", 0.8231, 0.4456, 0.3231], ["Ca", 0.9606, 0.5639, 0.2643], ["Ca", 0.7295, 0.3638, 0.6103], ["Ca", 0.537, 0.1852, 0.6011], ["Ca", 0.1337, 0.4767, 0.9065], ["Ta", 0.3349, 0.9429, 0.4843], ["Ta", 0.1468, 0.7413, 0.1154], ["O", 0.1773, 0.6803, 0.2559], ["O", 0.4667, 0.9148, 0.181]]}, "structure_after_r2scan": {"lattice_angstrom": [[11.798, 0.031, -0.05], [0.031, 12.285, 0.467], [-0.05, 0.467, 12.142]], "sites_fractional": [["Ca", 0.5164, 0.4378, 0.4546], ["Ca", 0.0783, 0.3496, 0.2388], ["Ca", 0.7936, 0.7547, 0.2181], ["Ca", 0.1077, 0.2288, 0.7299], ["Ca", 0.8208, 0.0934, 0.6088], ["O", 0.2749, 0.8219, 0.0909], ["O", 0.325, 0.5816, 0.6084], ["O", 0.9602, 0.0554, 0.998], ["Ca", 0.8112, 0.132, 0.1184], ["Ta", 0.363, 0.1532, 0.91], ["O", 0.0668, 0.2571, 0.4055], ["O", 0.0818, 0.8489, 0.9847], ["Ca", 0.3119, 0.4211, 0.6932], ["O", 0.6334, 0.9935, 0.0009], ["O", 0.2672, 0.254, 0.8316], ["O", 0.8654, 0.8345, 0.9645], ["O", 0.0804, 0.9539, 0.1913], ["O", 0.6338, 0.0774, 0.1919], ["O", 0.5776, 0.7882, 0.6213], ["Ca", 0.5812, 0.2406, 0.0797], ["O", 0.2737, 0.3732, 0.2735], ["Ca", 0.7825, 0.6112, 0.4892], ["Ca", 0.6298, 0.3864, 0.8728], ["Ca", 0.8305, 0.2343, 0.3728], ["Ta", 0.7142, 0.8798, 0.9327], ["Ta", 0.7278, 0.4353, 0.212], ["Ca", 0.0867, 0.8193, 0.357], ["O", 0.1407, 0.6193, 0.0243], ["O", 0.2323, 0.0827, 0.4978], ["Ca", 0.8525, 0.2267, 0.8089], ["O", 0.6645, 0.8645, 0.3003], ["Ca", 0.4701, 0.6682, 0.5292], ["Ca", 0.6271, 0.1165, 0.8529], ["O", 0.5609, 0.5653, 0.8599], ["O", 0.4037, 0.601, 0.3653], ["O", 0.6298, 0.2862, 0.4676], ["O", 0.6906, 0.1934, 0.6953], ["Ca", 0.2071, 0.7011, 0.6837], ["O", 0.4281, 0.0414, 0.8284], ["Ca", 0.9607, 0.9554, 0.8329], ["O", 0.8921, 0.7282, 0.3802], ["Ca", 0.8749, 0.4061, 0.9665], ["O", 0.762, 0.9818, 0.8143], ["Ca", 0.092, 0.0838, 0.3411], ["Ca", 0.6074, 0.9036, 0.4757], ["O", 0.8376, 0.6718, 0.6448], ["O", 0.8322, 0.9363, 0.1577], ["O", 0.8504, 0.5825, 0.9012], ["O", 0.3022, 0.8933, 0.6178], ["Ca", 0.9674, 0.7763, 0.5715], ["Ca", 0.225, 0.5808, 0.4432], ["O", 0.7098, 0.2762, 0.2226], ["O", 0.4334, 0.8388, 0.4347], ["O", 0.1372, 0.3636, 0.5961], ["O", 0.6232, 0.5383, 0.5624], ["O", 0.1879, 0.1888, 0.1801], ["Ca", 0.7014, 0.6198, 0.0027], ["Ta", 0.0142, 0.3724, 0.4964], ["O", 0.233, 0.0598, 0.9599], ["O", 0.6942, 0.4343, 0.0544], ["O", 0.0888, 0.5816, 0.7849], ["O", 0.059, 0.8384, 0.7352], ["O", 0.0775, 0.4739, 0.3839], ["O", 0.7319, 0.0526, 0.4546], ["O", 0.3252, 0.4971, 0.8727], ["Ta", 0.4173, 0.6106, 0.9046], ["Ta", 0.9733, 0.9212, 0.0865], ["O", 0.3592, 0.7451, 0.8345], ["Ca", 0.267, 0.2615, 0.4556], ["Ca", 0.673, 0.6581, 0.7221], ["Ca", 0.8467, 0.966, 0.3487], ["O", 0.9879, 0.7574, 0.1596], ["O", 0.6629, 0.8008, 0.082], ["O", 0.7838, 0.397, 0.7756], ["Ta", 0.6079, 0.9307, 0.1633], ["O", 0.4432, 0.3534, 0.1287], ["O", 0.9041, 0.4759, 0.5424], ["Ca", 0.2555, 0.8888, 0.9097], ["Ca", 0.0894, 0.2002, 0.0076], ["Ca", 0.4177, 0.5109, 0.2095], ["Ca", 0.9219, 0.5205, 0.7271], ["O", 0.8986, 0.2632, 0.5495], ["O", 0.014, 0.3088, 0.8533], ["O", 0.741, 0.2294, 0.9594], ["Ta", 0.3364, 0.2576, 0.1967], ["O", 0.4771, 0.0411, 0.5022], ["O", 0.9924, 0.0897, 0.7111], ["O", 0.6293, 0.785, 0.857], ["O", 0.6004, 0.4782, 0.2831], ["O", 0.4329, 0.6191, 0.0529], ["O", 0.3873, 0.157, 0.0724], ["O", 0.253, 0.9362, 0.3439], ["Ca", 0.2777, 0.0038, 0.1524], ["Ca", 0.4728, 0.87, 0.7349], ["Ca", 0.111, 0.9802, 0.611], ["Ca", 0.5905, 0.1555, 0.354], ["O", 0.0371, 0.3684, 0.0637], ["O", 0.132, 0.7206, 0.5096], ["O", 0.4004, 0.1828, 0.3176], ["O", 0.3971, 0.326, 0.5658], ["O", 0.9998, 0.9467, 0.465], ["O", 0.9179, 0.123, 0.2697], ["O", 0.4992, 0.2436, 0.8966], ["Ca", 0.3682, 0.7745, 0.2787], ["Ca", 0.9947, 0.7001, 0.8824], ["O", 0.7938, 0.5824, 0.1753], ["O", 0.8662, 0.4113, 0.3028], ["Ca", 0.9617, 0.5851, 0.2834], ["Ca", 0.7402, 0.3647, 0.5983], ["Ca", 0.526, 0.1936, 0.5961], ["Ca", 0.1406, 0.4635, 0.923], ["Ta", 0.3409, 0.9604, 0.4783], ["Ta", 0.1456, 0.7335, 0.1111], ["O", 0.1821, 0.6837, 0.2592], ["O", 0.4561, 0.9187, 0.1798]]}, "run_times": ["r²SCAN and HSE06 on the channel's crystal in our DFT code (4 atoms): 11 s on 16 vCPUs (Intel Xeon).", "melt and quench of the insulator on the channel with PET-MAD, 10 runs (292 atoms): 1,267 to 3,493 s each on 16 vCPUs (AMD EPYC, Intel Xeon).", "r²SCAN relaxation of the stack in our DFT code, 10 runs (382 atoms): 546 to 2,180 s each on 16 vCPUs (Intel Xeon).", "melt, quench and vibrations of the glass with PET-MAD, on its energy's gradient, 6 runs (115 atoms): 4,521 to 5,007 s each on 4 vCPUs (AMD EPYC).", "r²SCAN relaxation of the glass in our DFT code, 6 runs (115 atoms): 109 to 456 s each on 16 vCPUs (AMD EPYC, Intel Xeon).", "levels of the glass in our DFT code, once with HSE06 and twice with dielectric-dependent PBE0, 6 runs (115 atoms): 312 to 505 s each on 16 vCPUs (AMD EPYC, Intel Xeon)."]}